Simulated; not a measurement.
{"formula": "EuCu6P2", "space_group": "P4/mmm", "property": "magnetic ground state among collinear orders", "method": {"name": "r²SCAN", "program": "dft", "known_error": "On compounds whose moments are Eu's in our tests, it told rightly whether a magnet has a net moment or is an antiferromagnet in 40 of 65, gave a net moment to 25 of the 51 antiferromagnets, and gave moments to all 6 that have no magnetic order. Its competing phases and elements may have used any of our builds. Put on one zero, their energies agreed within 0.13 meV per atom in nine of ten, but about one magnetic run in fifty ended in another state."}, "notes": ["The moments are spins alone, and a site's is that within a sphere whose radius is about 0.4 of its atom's shortest bond.", "The polarisation is averaged over about 0.1 eV.", "Eu's filled 4f levels lie too high, and can add states of one spin at the Fermi level, so the polarisation may be far too large.", "r²SCAN puts Eu's filled 4f levels too high, which narrows the gap of a compound of divalent Eu or closes it, and its volume can be 5% too small. It also binds trivalent Eu too weakly, by about 0.6 eV for each Eu atom beyond its usual error, in our test against measurement.", "r²SCAN can choose the wrong magnetic order in a metal."], "caution": "Some of these results are doubtful; see the notes after them.", "values": {"magnetic_order": "ferromagnetic", "kind_of_order_is_decided_in_this_method": true, "net_moment_μB_per_formula_unit": 6.75, "magnetisation_T": 0.6, "site_moments_μB": {"Eu": 6.74, "P": -0.04}, "spin_polarisation_at_fermi_level_percent": 35, "list_of_orders": [{"order": "spins opposed in none of the Eu–Eu pairs at 3.92 Å and all at 8.48 Å", "energy_meV_per_magnetic_atom": -0.3}, {"order": "parallel spins", "energy_meV_per_magnetic_atom": 0}, {"order": "spins opposed in none of the Eu–Eu pairs at 3.92 Å and half at 8.48 Å", "energy_meV_per_magnetic_atom": 0.5}, {"order": "spins opposed in half of the Eu–Eu pairs at 3.92 Å and none at 8.48 Å", "energy_meV_per_magnetic_atom": 1.9}, {"order": "spins opposed in all of the Eu–Eu pairs at 3.92 Å and none at 8.48 Å", "energy_meV_per_magnetic_atom": 13.0}]}, "structure": {"cell": {"a": 3.918, "c": 8.48}, "sites": [["Eu", "1a", 0, 0, 0], ["Cu", "1b", 0, 0, 0.5], ["Cu", "1d", 0.5, 0.5, 0.5], ["Cu", "4i", 0, 0.5, 0.3154], ["P", "2h", 0.5, 0.5, 0.1767]], "relaxed_in": "r²SCAN", "starting_structure": "a calculated one from the Alexandria database"}, "ground_state": {"method": "r²SCAN", "program": "dft", "energy_above_hull_meV_per_atom": 28}, "notes_on_the_results": {"notes": ["By their coarse meshes of k-points, the list's energies can be several meV off.", "This is the lowest state found from eight collinear starts. The list's distances and energies, per Eu, are from rougher runs with fewer k-points, on the structure relaxed from parallel spins. With the full k-points, and relaxed only where that promised a gain, the best other state lies 4.2 meV per Eu higher. The list leaves out further states, from +6.7 up."]}}